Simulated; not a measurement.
{"formula": "Ag3Sn3Se8", "space_group": "R-3m", "property": "magnetic ground state among collinear orders", "method": {"name": "r²SCAN+rVV10", "program": "dft", "known_error": "On metals with no moment on V to Ni or in an f shell in our tests, it told rightly whether a magnet has a net moment or is an antiferromagnet in 4 of 7, gave moments to 7 of 18 that have no magnetic order, and made weak magnets' moments several times too large. Its competing phases and elements may have used any of our builds. Put on one zero, their energies agreed within 0.13 meV per atom in nine of ten, but about one magnetic run in fifty ended in another state."}, "notes": ["The moments are spins alone, and a site's is that within a sphere whose radius is about 0.4 of its atom's shortest bond.", "A label such as Ag1 counts that element's sites, in the structure's order.", "The values with spin–orbit coupling rest on a further run, with no atom moved and the spins started along c. All the others leave it out."], "caution": "Some of these results are doubtful; see the notes after them.", "structure": {"cell": {"a": 7.96, "c": 19.412}, "sites": [["Ag", "3a", 0, 0, 0], ["Ag", "6c", 0, 0, 0.3878], ["Sn", "9d", 0.5, 0, 0.5], ["Se", "6c", 0, 0, 0.2473], ["Se", "18h", 0.1539, 0.8461, 0.0871]], "relaxed_in": "r²SCAN+rVV10", "starting_structure": "a calculated one from the Alexandria database"}, "values": {"magnetic_order": "ferromagnetic", "kind_of_order_is_decided_in_this_method": false, "net_moment_μB_per_formula_unit": 0.7, "magnetisation_T": 0.023, "site_moments_μB": {"Ag1": 0.13, "Se2": 0.06}, "spin_polarisation_at_fermi_level_percent": -29, "with_spin_orbit": {"net_spin_moment_μB_per_formula_unit": 0.72}, "without_it_on_the_same_k_points": {"net_spin_moment_μB_per_formula_unit": 0.74}}, "ground_state": {"method": "r²SCAN+rVV10", "program": "dft", "energy_above_hull_meV_per_atom": 32}, "notes_on_the_results": {"notes": ["The polarisation is averaged over about 0.1 eV, and is negative since it favours the minority spin.", "The magnetic order is undecided, since a rougher run with opposed spins, which are slight within the atomic spheres, ended near or below parallel spins and wasn't followed up. The values are for the lowest of the other states. DFT often gives a metal weak moments that the real one lacks, so this one's may not be real.", "No state is clearly lower than this one, of those found from seven collinear starts. One rougher run, whose opposed spins are slight within the atomic spheres, ended level with parallel spins, and isn't counted among the other states."]}}